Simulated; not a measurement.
{"material": "amorphous SiO₂/largely crystalline HfO₂ with an oxide layer of 75% Th and 25% Ge", "family": "dipole layers between amorphous silica and largely crystalline hafnia", "design": {"dopant": "Ge", "codopant": "Th", "share": 75}, "added_cations_1e14_per_cm2": {"Ge": 1.81, "Th": 5.44}, "method": "Learned potentials made this structure. NEP89 quenched the two films, and PET-MAD relaxed them, and then, with every mass set to 25 u, melted the middle of the stack at 5000 K, held it at 3200 K for 4.5 ps, cooled it to 1400 K in 9 ps and then to 100 K, and relaxed it. r²SCAN at 500 eV (PAW, Γ point, dipole correction) then relaxed it for up to 12 steps, towards 0.12 eV/Å. Atoms tagged 0 stayed where the potentials put them, and those tagged 2 moved as one body. The undoped stacks' and crystalline oxides' values were calculated beforehand in the DFT code, with the same PAW files. A threshold shift is the vacuum step of a blank, which is the same stack with a layer of HfO₂, less this stack's.", "check_against_measurements": "This method missed its check: for six elements, differences between mean shifts were 0.32 V off, where 0.25 was allowed and predicting no change gives 0.44. That supports a large change's direction, and not its size. The other quantities are unchecked. No measured shift was compared for Ge. No measured shift was compared for Th.", "limits": "There is no silicon channel, gate metal or fixed charge, and the layer was put at the interface by hand. The potentials have no explicit long-range electrostatics. PET-MAD's energies favour large dipoles more than r²SCAN's do, so it probably exaggerates differences between layers. The slab's free faces can set its gap. The melt's height is fixed by an assumed volume for each oxide, which the added thickness mostly repeats.", "note": "This is one small glass. Its step scatters from glass to glass by 0.6 to 1.2 V, depending on the layer, so only the mean of many is a prediction. A state's shares are as the DFT code divides it among the atoms, and another division would give other shares.", "zero_of_the_shifts": "The blank only adds HfO₂ to HfO₂, which should shift nothing, yet its vacuum step lies 0.26 ± 0.05 V from that of the stack with no layer, for an unknown cause. So the zero of these shifts is unsure by about that much, and those from the blank were mostly more negative than the measured ones.", "threshold_shift_of_all_cells_V": {"mean": -0.305, "standard_error": 0.062, "cells": 126, "mean_from_the_stack_with_no_layer": -0.036}, "r2SCAN": {"vacuum_step_hafnia_less_silica_eV": -0.578, "slab_gap_eV": 4.377, "highest_filled_state_shares": {"O": 0.95, "Si": 0.0, "Hf": 0.04, "Th": 0.01, "Ge": 0.0}, "lowest_empty_state_shares": {"O": 0.43, "Si": 0.1, "Hf": 0.03, "Th": 0.44, "Ge": 0.0}, "threshold_shift_V": -0.688, "largest_force_left_eV_per_angstrom": 0.23, "dopants": {"Ge": {"effective_coordination_number": 3.97, "oxygen_bond_angstrom": 1.755, "share_of_its_oxygens_on_Si": 0.29, "share_of_its_oxygens_on_Hf": 0.29}, "Th": {"effective_coordination_number": 5.53, "oxygen_bond_angstrom": 2.327, "share_of_its_oxygens_on_Si": 0.39, "share_of_its_oxygens_on_Hf": 0.57}}, "Si_O_Si_bridges": 41, "oxygens_on_one_Si": 14, "O_O_bonds": 0}, "structure_from_the_learned_potentials": {"cell_angstrom": [10.5, 10.5, 30.0], "elements": "O O Si O O O O O O Si Si O Si Si Si O O O Si O O O Si O O O Si Si O O Si O O O Si O Si O O Si O O O O O Si O Si O Si Si O O Si Si Si O O O O O Si O O O O Si Si O O O O Hf O O Hf Hf O O Hf O O O Hf O O O O O O O O O Hf O O O Hf Hf O O Hf O Hf O O Hf O Hf O Hf O O O Hf O Hf Hf O O O O O Hf Hf O Hf Hf Hf Hf O O O O O O Hf O O O O Hf O O Th Th Th O O O Th O O O O O O Th O O O O O Ge O Th O Ge", "tags": "011110111000001011111011111000010110111000100010011000110110111011010101211221211111222112112222112221111222212121111222221121121111112211222222111111111111111111111111", "positions_angstrom": [[4.499, 5.243, 8.265], [1.83, 2.765, 10.078], [6.437, 2.642, 10.856], [10.069, 7.571, 16.508], [1.712, 7.678, 11.025], [5.368, 9.921, 8.095], [6.178, 10.064, 14.613], [9.1, 0.336, 10.571], [9.957, 6.323, 10.891], [0.792, 3.009, 8.915], [7.914, 2.068, 6.641], [8.447, 5.785, 8.774], [2.76, 0.124, 5.901], [0.438, 2.083, 6.13], [8.88, 6.951, 9.842], [2.792, 8.955, 5.487], [3.157, 0.513, 15.042], [9.562, 8.396, 9.307], [0.346, 7.31, 11.853], [6.776, 5.879, 12.65], [1.104, 10.053, 10.321], [0.823, 3.657, 5.746], [6.343, 7.068, 11.625], [5.941, 8.39, 12.487], [9.94, 8.753, 11.849], [7.968, 2.49, 11.376], [1.528, 2.83, 11.688], [3.788, 9.513, 8.288], [1.086, 4.467, 8.196], [6.609, 2.054, 5.636], [2.963, 7.455, 6.318], [5.3, 6.454, 10.523], [4.731, 3.863, 6.011], [6.101, 1.227, 10.086], [4.937, 5.014, 9.859], [4.02, 1.155, 5.482], [4.029, 3.386, 12.304], [7.655, 8.236, 16.583], [7.61, 7.501, 10.689], [8.201, 5.135, 7.317], [9.337, 1.757, 5.888], [6.716, 5.608, 6.748], [2.953, 9.452, 12.443], [8.079, 3.522, 7.345], [2.84, 0.066, 7.52], [6.01, 0.874, 8.51], [6.206, 3.945, 9.912], [5.057, 2.26, 6.168], [9.622, 5.495, 6.547], [9.399, 1.954, 10.847], [8.798, 7.709, 15.536], [3.342, 8.028, 7.795], [1.396, 0.926, 5.44], [5.08, 5.308, 6.736], [2.383, 9.179, 10.964], [7.028, 5.626, 14.255], [7.493, 1.018, 7.832], [1.476, 4.289, 12.333], [5.509, 2.676, 12.184], [1.676, 6.366, 6.335], [3.923, 4.342, 10.956], [2.043, 0.548, 16.244], [9.804, 2.868, 9.591], [4.261, 6.503, 5.937], [3.554, 9.463, 9.889], [3.961, 2.697, 18.909], [0.707, 5.04, 6.684], [10.079, 9.521, 10.393], [0.707, 1.94, 7.712], [0.623, 6.865, 13.339], [5.08, 1.998, 7.781], [8.845, 8.87, 14.377], [9.047, 4.674, 23.021], [6.102, 6.964, 18.632], [9.133, 2.197, 20.717], [3.795, 2.088, 24.126], [7.295, 2.088, 24.128], [2.916, 2.174, 12.244], [5.544, 6.037, 24.501], [3.869, 6.138, 20.434], [7.461, 2.217, 18.852], [3.407, 5.165, 18.728], [5.702, 1.374, 16.739], [2.117, 9.229, 18.95], [0.291, 8.811, 22.745], [9.048, 3.232, 24.55], [3.795, 8.81, 22.742], [5.393, 4.185, 17.114], [0.834, 7.671, 19.338], [3.799, 6.088, 22.542], [5.613, 10.134, 20.947], [10.431, 2.192, 18.373], [7.289, 8.809, 22.743], [9.04, 9.923, 23.028], [7.293, 6.09, 22.542], [9.04, 0.788, 24.5], [2.009, 10.2, 20.855], [0.223, 6.095, 20.396], [5.543, 9.927, 23.031], [7.3, 3.56, 22.734], [2.044, 3.23, 24.544], [0.266, 1.0, 20.41], [2.051, 5.335, 20.956], [6.577, 10.095, 16.66], [0.353, 4.665, 18.95], [0.295, 6.091, 22.541], [5.548, 4.676, 23.019], [5.544, 0.792, 24.507], [0.292, 7.334, 24.131], [7.464, 4.772, 18.935], [3.794, 7.334, 24.131], [9.026, 10.151, 20.82], [9.039, 8.478, 24.555], [5.478, 4.82, 20.7], [2.152, 3.546, 18.395], [3.524, 7.727, 19.173], [9.06, 3.561, 19.264], [0.293, 2.087, 24.124], [2.043, 6.035, 24.497], [3.797, 3.559, 22.732], [2.043, 0.788, 24.498], [0.291, 0.84, 22.541], [7.237, 4.009, 14.439], [7.329, 0.838, 20.409], [7.29, 7.334, 24.132], [10.217, 3.941, 14.421], [5.322, 8.805, 19.381], [2.043, 9.922, 23.026], [7.126, 6.236, 20.34], [5.85, 3.448, 19.016], [5.512, 7.456, 20.928], [3.891, 10.329, 19.055], [3.17, 7.131, 15.102], [2.482, 1.893, 17.074], [3.801, 0.84, 22.543], [2.043, 8.477, 24.553], [3.782, 1.266, 20.424], [9.066, 4.872, 20.907], [7.291, 0.84, 22.544], [0.295, 3.56, 22.73], [5.54, 8.481, 24.56], [2.047, 4.674, 23.019], [9.044, 6.037, 24.499], [5.546, 3.234, 24.546], [4.068, 8.969, 14.3], [4.54, 6.39, 16.925], [1.556, 5.171, 14.395], [8.437, 1.483, 13.95], [3.863, 4.027, 13.788], [5.024, 8.826, 16.907], [9.248, 8.681, 18.386], [0.337, 10.252, 18.817], [5.651, 2.112, 20.621], [8.841, 7.232, 20.053], [2.136, 9.617, 16.984], [7.001, 9.859, 18.808], [0.114, 2.02, 11.921], [7.783, 10.086, 13.075], [2.592, 4.354, 16.396], [0.505, 0.885, 15.796], [8.658, 0.098, 16.991], [5.789, 6.206, 15.092], [8.828, 2.824, 16.42], [8.728, 3.082, 14.667], [1.896, 2.261, 20.182], [4.362, 2.734, 15.785], [8.398, 6.338, 14.762], [9.762, 1.42, 16.903]]}, "structure_after_r2SCAN": {"cell_angstrom": [10.5, 10.5, 30.0], "elements": "O O Si O O O O O O Si Si O Si Si Si O O O Si O O O Si O O O Si Si O O Si O O O Si O Si O O Si O O O O O Si O Si O Si Si O O Si Si Si O O O O O Si O O O O Si Si O O O O Hf O O Hf Hf O O Hf O O O Hf O O O O O O O O O Hf O O O Hf Hf O O Hf O Hf O O Hf O Hf O Hf O O O Hf O Hf Hf O O O O O Hf Hf O Hf Hf Hf Hf O O O O O O Hf O O O O Hf O O Th Th Th O O O Th O O O O O O Th O O O O O Ge O Th O Ge", "tags": "011110111000001011111011111000010110111000100010011000110110111011010101211221211111222112112222112221111222212121111222221121121111112211222222111111111111111111111111", "positions_angstrom": [[4.499, 5.243, 8.265], [1.852, 2.712, 10.044], [6.448, 2.613, 10.845], [9.942, 7.188, 16.298], [1.707, 7.608, 10.896], [5.368, 9.921, 8.095], [6.031, 9.95, 14.491], [9.117, 0.301, 10.498], [9.957, 6.274, 10.852], [0.792, 3.009, 8.915], [7.914, 2.068, 6.641], [8.447, 5.785, 8.774], [2.76, 0.124, 5.901], [0.438, 2.083, 6.13], [8.892, 6.941, 9.83], [2.792, 8.955, 5.487], [3.036, 0.076, 14.888], [9.559, 8.374, 9.271], [0.377, 7.255, 11.786], [6.768, 5.613, 12.434], [1.137, 10.013, 10.278], [0.823, 3.657, 5.746], [6.353, 6.91, 11.551], [5.884, 8.151, 12.48], [9.988, 8.71, 11.788], [7.979, 2.478, 11.338], [1.535, 2.739, 11.653], [3.788, 9.513, 8.288], [1.086, 4.467, 8.196], [6.609, 2.054, 5.636], [2.963, 7.455, 6.318], [5.305, 6.42, 10.419], [4.731, 3.863, 6.011], [6.109, 1.19, 10.086], [4.931, 4.96, 9.829], [4.02, 1.155, 5.482], [4.011, 3.348, 12.261], [7.511, 7.88, 16.339], [7.627, 7.491, 10.703], [8.201, 5.135, 7.317], [9.337, 1.757, 5.888], [6.716, 5.608, 6.748], [2.948, 9.27, 12.412], [8.079, 3.522, 7.345], [2.84, 0.066, 7.52], [6.01, 0.874, 8.51], [6.191, 3.889, 9.871], [5.057, 2.26, 6.168], [9.622, 5.495, 6.547], [9.404, 1.908, 10.835], [8.689, 7.406, 15.312], [3.342, 8.028, 7.795], [1.396, 0.926, 5.44], [5.08, 5.308, 6.736], [2.394, 9.105, 10.925], [6.963, 5.352, 14.049], [7.493, 1.018, 7.832], [1.475, 4.193, 12.292], [5.491, 2.638, 12.143], [1.676, 6.366, 6.335], [3.912, 4.32, 10.935], [1.895, 0.01, 16.072], [9.815, 2.858, 9.6], [4.261, 6.503, 5.937], [3.583, 9.45, 9.885], [3.754, 2.282, 18.793], [0.707, 5.04, 6.684], [10.112, 9.495, 10.349], [0.707, 1.94, 7.712], [0.656, 6.798, 13.261], [5.08, 1.998, 7.781], [8.74, 8.57, 14.172], [8.861, 4.059, 22.744], [6.068, 6.469, 18.349], [8.979, 1.589, 20.483], [3.609, 1.472, 23.85], [7.109, 1.473, 23.852], [2.933, 2.091, 12.206], [5.358, 5.421, 24.225], [3.686, 5.486, 20.148], [7.468, 1.493, 18.53], [3.139, 4.701, 18.37], [5.487, 1.078, 16.842], [1.966, 8.632, 18.694], [0.105, 8.195, 22.468], [8.862, 2.616, 24.274], [3.609, 8.194, 22.465], [5.127, 3.685, 16.73], [0.674, 7.101, 19.134], [3.613, 5.473, 22.266], [5.475, 9.532, 20.715], [10.324, 1.631, 18.147], [7.104, 8.193, 22.467], [8.854, 9.307, 22.752], [7.107, 5.474, 22.266], [8.855, 0.173, 24.224], [1.825, 9.582, 20.586], [0.03, 5.502, 20.128], [5.357, 9.311, 22.754], [7.114, 2.944, 22.458], [1.858, 2.614, 24.268], [0.117, 0.4, 20.148], [1.865, 4.658, 20.662], [6.426, 9.766, 16.51], [0.135, 4.117, 18.659], [0.11, 5.475, 22.265], [5.362, 4.061, 22.743], [5.358, 0.176, 24.231], [0.106, 6.718, 23.854], [7.212, 4.047, 18.633], [3.608, 6.719, 23.854], [8.87, 9.504, 20.521], [8.853, 7.862, 24.279], [5.26, 4.226, 20.424], [1.955, 3.009, 18.187], [3.424, 7.166, 18.879], [8.891, 2.954, 19.004], [0.108, 1.471, 23.848], [1.857, 5.419, 24.221], [3.612, 2.943, 22.456], [1.858, 0.172, 24.221], [0.105, 0.224, 22.265], [7.14, 3.744, 14.294], [7.204, 0.256, 20.16], [7.104, 6.718, 23.856], [10.081, 3.689, 14.25], [5.175, 8.232, 19.203], [1.857, 9.306, 22.749], [6.919, 5.546, 20.044], [5.739, 2.587, 18.418], [5.335, 6.823, 20.656], [3.735, 9.768, 18.834], [3.042, 6.641, 15.055], [2.35, 1.281, 16.979], [3.615, 0.224, 22.267], [1.857, 7.862, 24.277], [3.607, 0.73, 20.167], [8.855, 4.256, 20.627], [7.105, 0.224, 22.268], [0.11, 2.944, 22.454], [5.354, 7.865, 24.283], [1.861, 4.058, 22.743], [8.858, 5.421, 24.223], [5.36, 2.618, 24.269], [4.045, 8.52, 14.237], [4.495, 5.898, 16.712], [1.372, 5.016, 14.389], [8.354, 1.239, 13.764], [3.836, 3.92, 13.759], [4.901, 8.429, 16.528], [9.034, 8.153, 18.223], [0.189, 9.675, 18.527], [5.54, 1.481, 20.203], [8.66, 6.573, 19.76], [2.013, 9.045, 16.72], [6.827, 9.319, 18.572], [0.138, 1.914, 11.882], [7.675, 9.851, 12.943], [2.306, 3.673, 16.118], [0.391, 0.397, 15.554], [8.502, -0.348, 16.716], [5.734, 6.033, 14.818], [8.752, 2.415, 16.247], [8.629, 2.815, 14.517], [1.712, 1.665, 19.971], [4.031, 2.225, 15.468], [8.356, 6.029, 14.522], [9.638, 0.939, 16.656]]}, "run_times": ["melt and quench of 2 cells with the learned potential PET-MAD, 64 runs (168 atoms): 3,576 to 6,918 s each on 4 vCPUs (AMD EPYC, Intel Xeon).", "r²SCAN relaxation, 127 runs (168 atoms): 183 to 1,219 s each on 16 vCPUs (AMD EPYC, Intel Xeon).", "HSE06 single point, 4 runs (168 atoms): 518 to 1,259 s each on 16 vCPUs (AMD EPYC, Intel Xeon)."]}